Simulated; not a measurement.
{"formula": "FeNbO4", "space_group": "Pnc2", "property": "effective masses", "method": {"name": "r²SCAN+U without spin–orbit coupling or phonons, as the bare bands' conductivity masses, averaged over each edge's carriers at 300 K", "program": "The DFT code and BoltzTraP2 26.3.1"}, "notes": ["A carrier's mass is the harmonic mean over directions.", "The distance to the next band is the least at one k-point, among the states within 0.1 eV of the edge.", "The moments are held in their order, which a real crystal may have lost at 300 K. Another order, even of nearly the same energy, can halve or double a heavy mass.", "Values are capped at 50 mₑ. A heavier mass is only rough, and the interpolation's noise can make it far too light.", "These masses can depend strongly on the U, and with the same U two codes differed by a quarter in one of our tests. Real carriers in such a crystal may hop as small polarons, which are left out.", "Coordinates of k are in the reciprocal axes of the conventional cell.", "The remaining notes are on the crystal's structure and ground state.", "In our tests on oxides, the gap in r²SCAN with a U missed measured ones by 0.5 eV on average, and was about as often too wide as too narrow.", "r²SCAN+U can choose the wrong magnetic order, or give one to a crystal that really has none."], "caution": "Some of these results are doubtful; see the notes after them.", "structure": {"cell": {"a": 4.978, "b": 4.686, "c": 5.634}, "sites": [["Fe", "2a", 0, 0, 0], ["Nb", "2b", 0.5, 0, 0.3589], ["O", "4c", 0.1803, 0.2245, 0.2795], ["O", "4c", 0.332, 0.7293, 0.5554]], "relaxed_in": "r²SCAN+U (U = 2.5 eV on Fe)", "starting_structure": "a calculated one from the Alexandria database"}, "values": {"electron_mass_mₑ": 7.5, "electron_masses_by_direction_mₑ": {"along b": 3.4, "along a": 11, "along c": "over 50"}, "electron_density_of_states_mass_mₑ": 12, "effective_density_of_conduction_states_at_300_K_per_cm3": 1.1e+21, "conduction_bottom_at": "Γ", "distance_to_the_next_conduction_band_of_its_spin_eV": 0.0, "hole_mass_mₑ": 1.9, "hole_masses_by_direction_mₑ": {"along c": 1.2, "along a": 2.5, "along b": 2.7}, "hole_density_of_states_mass_mₑ": 3.3, "effective_density_of_valence_states_at_300_K_per_cm3": 1.5e+20, "valence_top_at": "near k = (0.18, 0.24, 0)", "distance_to_the_next_valence_band_of_its_spin_eV": 0.2}, "ground_state": {"method": "r²SCAN+U", "program": "dft", "energy_above_hull_meV_per_atom": 12, "magnetic_order": "antiferromagnetic"}, "notes_on_the_results": {"notes": ["Electrons, whose edge lies at Γ: 3.37 mₑ along b, 11.3 along a and 66 along c, with a harmonic mean of 7.48. Their density-of-states mass, with all bands and valleys, is 12.4 mₑ. At the edge's own wavevector, the next band of its spin lies 0.07 eV higher. Among the states within 0.1 eV of the edge, that vertical distance falls to zero.", "The valence band comes within 0.02 eV of its top at a point near k = (0.19, 0.23, 0) too.", "The remaining notes are on the crystal's structure and ground state.", "The crystal lies 12 meV per atom above another structure of this formula, a measured one (COD 2002235) in space group P2/c."], "on_the_method": {"known_error": "We have no test on magnets or on bands as narrow as its electrons', whose masses depend strongly on the functional and the U, and whose real carriers often hop as small polarons."}}, "run_times": {"this_property": ["r²SCAN+U single point with band energies, 6 runs (12 atoms, 300 k-points, spin-polarised): from 12 s (bands at 1 k-point) to 42 s (bands at 320 k-points) on 16 vCPUs (AMD EPYC), summing to 2.8 min.", "BoltzTraP2, band interpolation and Boltzmann transport (12 atoms, 14 bands, 636 irreducible k-points): 21 s on 4 vCPUs (AMD EPYC).", "Together these used 46 vCPU-minutes."]}}